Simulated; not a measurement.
{"formula": "Mg2InNbN4", "space_group": "Pmn2_1", "property": "infrared spectrum", "method": {"name": "r²SCAN, from the harmonic vibrations at Γ and the Born charges", "program": "dft", "known_error": "In our tests of r²SCAN on 200 measured infrared and Raman lines of 41 crystals, half of the frequencies were within 1.6% and nine in ten within 7%, soft ones worst, but no intensity was compared with a measurement."}, "notes": ["By symmetry, the optical modes are 10A2, seen in Raman spectra alone; and 13A1 + 9B1 + 13B2, seen in both Raman and infrared spectra.", "Only a few kinds of bond are examined in naming a mode's motion, so it may also stretch others.", "The lines are at their harmonic, transverse frequencies. Stability away from Γ wasn't calculated. Intensities are areas, averaged over directions and for a mole of the formula as it's written. A relative one has the largest as 100, and is null where symmetry forbids the line. Brackets give the direction of the field that is absorbed. Only the main shares of the kinetic energy are given.", "The remaining notes are on the crystal's structure and ground state.", "The gap in r²SCAN is typically 20 to 30% too narrow, by our tests."], "values": {"infrared_active_lines": 35, "strongest_line_cm-1": 627, "its_intensity_km_per_mol": 2547, "total_intensity_km_per_mol": 8803, "highest_polar_longitudinal_frequency_cm-1": 806, "lines": [{"frequency_cm-1": 100, "symmetry": "A2", "relative_intensity": null, "raman_active": true, "kinetic_energy": "In 70%, Nb 20%"}, {"frequency_cm-1": 119, "symmetry": "A1 (∥ c)", "relative_intensity": 0, "raman_active": true, "kinetic_energy": "In 88%"}, {"frequency_cm-1": 125, "symmetry": "B2 (∥ b)", "relative_intensity": 0, "raman_active": true, "kinetic_energy": "In 88%"}, {"frequency_cm-1": 166, "symmetry": "A1 (∥ c)", "relative_intensity": 0, "raman_active": true, "kinetic_energy": "Nb 70%, N 17%"}, {"frequency_cm-1": 175, "symmetry": "B1 (∥ a)", "relative_intensity": 2, "raman_active": true, "kinetic_energy": "In 49%, Mg 24%, N 17%"}, {"frequency_cm-1": 178, "symmetry": "B2 (∥ b)", "relative_intensity": 0, "raman_active": true, "kinetic_energy": "Nb 50%, In 28%"}, {"frequency_cm-1": 181, "symmetry": "A1 (∥ c)", "relative_intensity": 3, "raman_active": true, "kinetic_energy": "In 59%, Nb 24%"}, {"frequency_cm-1": 187, "symmetry": "A2", "relative_intensity": null, "raman_active": true, "kinetic_energy": "Mg 67%, N 31%"}, {"frequency_cm-1": 191, "symmetry": "B2 (∥ b)", "relative_intensity": 0, "raman_active": true, "kinetic_energy": "Nb 50%, In 33%"}, {"frequency_cm-1": 227, "symmetry": "A2", "relative_intensity": null, "raman_active": true, "kinetic_energy": "Nb 59%, In 17%, N 16%"}, {"frequency_cm-1": 240, "symmetry": "A2", "relative_intensity": null, "raman_active": true, "kinetic_energy": "Mg 76%, N 17%"}, {"frequency_cm-1": 249, "symmetry": "B1 (∥ a)", "relative_intensity": 0, "raman_active": true, "kinetic_energy": "Mg 65%, N 19%"}, {"frequency_cm-1": 287, "symmetry": "A1 (∥ c)", "relative_intensity": 1, "raman_active": true, "kinetic_energy": "Mg 60%, Nb 29%"}, {"frequency_cm-1": 295, "symmetry": "B1 (∥ a)", "relative_intensity": 1, "raman_active": true, "kinetic_energy": "Mg 61%, Nb 22%"}, {"frequency_cm-1": 310, "symmetry": "A2", "relative_intensity": null, "raman_active": true, "kinetic_energy": "Mg 87%"}, {"frequency_cm-1": 319, "symmetry": "B1 (∥ a)", "relative_intensity": 2, "raman_active": true, "kinetic_energy": "Mg 84%"}, {"frequency_cm-1": 325, "symmetry": "B2 (∥ b)", "relative_intensity": 4, "raman_active": true, "kinetic_energy": "Mg 64%, N 18%, Nb 16%"}, {"frequency_cm-1": 342, "symmetry": "A1 (∥ c)", "relative_intensity": 8, "raman_active": true, "kinetic_energy": "Mg 74%"}, {"frequency_cm-1": 351, "symmetry": "B2 (∥ b)", "relative_intensity": 0, "raman_active": true, "kinetic_energy": "Mg 83%"}, {"frequency_cm-1": 354, "symmetry": "A1 (∥ c)", "relative_intensity": 0, "raman_active": true, "kinetic_energy": "Mg 87%"}, {"frequency_cm-1": 355, "symmetry": "B2 (∥ b)", "relative_intensity": 0, "raman_active": true, "kinetic_energy": "Mg 84%"}, {"frequency_cm-1": 449, "symmetry": "A2", "relative_intensity": null, "raman_active": true, "kinetic_energy": "N 74%, Mg 25%"}, {"frequency_cm-1": 452, "symmetry": "B2 (∥ b)", "relative_intensity": 2, "raman_active": true, "kinetic_energy": "N 82%, Mg 16%"}, {"frequency_cm-1": 458, "symmetry": "B1 (∥ a)", "relative_intensity": 2, "raman_active": true, "kinetic_energy": "N 98%"}, {"frequency_cm-1": 459, "symmetry": "A1 (∥ c)", "relative_intensity": 46, "raman_active": true, "kinetic_energy": "N 76%, Mg 19%"}, {"frequency_cm-1": 471, "symmetry": "A2", "relative_intensity": null, "raman_active": true, "kinetic_energy": "N 86%"}, {"frequency_cm-1": 475, "symmetry": "A1 (∥ c)", "relative_intensity": 4, "raman_active": true, "kinetic_energy": "N 83%, Mg 15%"}, {"frequency_cm-1": 484, "symmetry": "B1 (∥ a)", "relative_intensity": 8, "raman_active": true, "kinetic_energy": "N 78%, Mg 21%"}, {"frequency_cm-1": 498, "symmetry": "B1 (∥ a)", "relative_intensity": 10, "raman_active": true, "kinetic_energy": "N 85%"}, {"frequency_cm-1": 499, "symmetry": "A2", "relative_intensity": null, "raman_active": true, "kinetic_energy": "N 82%, Mg 18%"}, {"frequency_cm-1": 505, "symmetry": "B2 (∥ b)", "relative_intensity": 20, "raman_active": true, "kinetic_energy": "N 87%"}, {"frequency_cm-1": 512, "symmetry": "A1 (∥ c)", "relative_intensity": 0, "raman_active": true, "kinetic_energy": "N 93%"}, {"frequency_cm-1": 513, "symmetry": "B2 (∥ b)", "relative_intensity": 4, "raman_active": true, "kinetic_energy": "N 94%"}, {"frequency_cm-1": 524, "symmetry": "B1 (∥ a)", "relative_intensity": 0, "raman_active": true, "kinetic_energy": "N 85%, Mg 15%"}, {"frequency_cm-1": 531, "symmetry": "A2", "relative_intensity": null, "raman_active": true, "kinetic_energy": "N 89%"}, {"frequency_cm-1": 539, "symmetry": "B2 (∥ b)", "relative_intensity": 26, "raman_active": true, "kinetic_energy": "N 90%"}, {"frequency_cm-1": 550, "symmetry": "A1 (∥ c)", "relative_intensity": 0, "raman_active": true, "kinetic_energy": "N 99%"}, {"frequency_cm-1": 627, "symmetry": "B1 (∥ a)", "relative_intensity": 100, "raman_active": true, "kinetic_energy": "N 84%, Nb 15%", "motion": "stretches Nb–N"}, {"frequency_cm-1": 637, "symmetry": "A1 (∥ c)", "relative_intensity": 12, "raman_active": true, "kinetic_energy": "N 85%", "motion": "stretches Nb–N"}, {"frequency_cm-1": 650, "symmetry": "A1 (∥ c)", "relative_intensity": 52, "raman_active": true, "kinetic_energy": "N 88%", "motion": "stretches Nb–N"}, {"frequency_cm-1": 661, "symmetry": "B2 (∥ b)", "relative_intensity": 10, "raman_active": true, "kinetic_energy": "N 88%", "motion": "stretches Nb–N"}, {"frequency_cm-1": 664, "symmetry": "A2", "relative_intensity": null, "raman_active": true, "kinetic_energy": "N 84%, Nb 16%", "motion": "stretches Nb–N"}, {"frequency_cm-1": 710, "symmetry": "B2 (∥ b)", "relative_intensity": 24, "raman_active": true, "kinetic_energy": "N 89%", "motion": "stretches Nb–N"}, {"frequency_cm-1": 792, "symmetry": "A1 (∥ c)", "relative_intensity": 0, "raman_active": true, "kinetic_energy": "N 100%", "motion": "stretches Nb–N"}, {"frequency_cm-1": 803, "symmetry": "B2 (∥ b)", "relative_intensity": 0, "raman_active": true, "kinetic_energy": "N 98%", "motion": "stretches Nb–N"}]}, "structure": {"cell": {"a": 6.859, "b": 5.931, "c": 5.389}, "sites": [["Mg", "4b", 0.2488, 0.1661, 0], ["In", "2a", 0, 0.3347, 0.4992], ["Nb", "2a", 0, 0.6707, 0.9949], ["N", "2a", 0, 0.3538, 0.0951], ["N", "2a", 0, 0.6785, 0.6355], ["N", "4b", 0.2335, 0.8289, 0.1095]], "relaxed_in": "r²SCAN", "starting_structure": "a calculated one from the Alexandria database"}, "ground_state": {"method": "r²SCAN", "program": "dft", "energy_above_hull_meV_per_atom": 34, "magnetic_order": "none"}, "notes_on_the_results": {"notes": ["The Born charges, as means over directions and each element's atoms, are 2.05 for Mg, 3.03 for In, 3.59 for Nb and −2.68 for N. A line's dipole needn't follow from the mean Born charges, since their principal values run from 2.12 to 3.61 for In, from 2.66 to 4.11 for Nb and from −4.54 to −1.67 for N."]}, "run_times": {"this_property": ["r²SCAN DFPT Γ-point phonons, permittivity and Born charges with their ground state (16 atoms, 48 k-points, further k-points of its own for the field's response): 42 s on 16 vCPUs (Intel Xeon)."]}}